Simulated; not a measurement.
{"formula": "SbOF3", "space_group": "P-1", "property": "point defect", "of": {"defect": "Mo on Sb's site", "site": ["Sb", "2i", 0.0284, 0.0281, 0.2103]}, "method": {"name": "r²SCAN+rVV10 supercell at one k-point, searched from several starting structures in PBEsol, corrected for its size, and set against HSE06's band edges", "program": "VASP 6.6.1, with our DFT code for the band edges and the permittivity, and pydefect 0.10.1 for the correction"}, "notes": ["Charges from +1 to −1 were calculated, in a supercell of 60 atoms whose images lie 9.6 Å apart. There, at one mean-value k-point, away from Γ, VASP relaxed eleven defect structures with PBEsol, and then, with r²SCAN+rVV10, the best at each charge that the defect held. A relaxation stops, often at its first step in the second functional, once it is predicted to gain under 4 meV more in the first or 8 meV in the second, and that gain is counted. One that runs out of steps may have up to 50 meV left. The size correction (after Kumagai and Oba) uses a static permittivity of 2.9 to 7.2 by axis. Of two sites it is on the one that is lowest at a charge of +1, by 0.37 eV in PBEsol. Its other charges were started only there, and on another site its levels may differ.", "Only the nearest neighbours are listed, so longer bonds may be left out.", "The remaining notes are on the crystal's structure and ground state.", "The gap of a halide in r²SCAN+rVV10 is typically 25 to 35% too narrow, by our tests."], "caution": "Some of these results are doubtful; see the notes after them.", "values": {"stable_charges": null, "transition_levels": null, "formation_energy_with_fermi_level_at_valence_band_top_eV": null, "formation_energy_with_fermi_level_in_mid_gap_eV": null}, "structure": {"cell": {"a": 5.428, "b": 7.787, "c": 8.277, "alpha": 95.44, "beta": 115.02, "gamma": 100.42}, "sites": [["Sb", "2i", 0.0284, 0.0281, 0.2103], ["Sb", "2i", 0.0877, 0.3159, 0.5736], ["O", "2i", 0.0314, 0.7688, 0.6785], ["O", "2i", 0.1288, 0.8903, 0.3969], ["F", "2i", 0.0641, 0.8587, 0.0159], ["F", "2i", 0.184, 0.4475, 0.8003], ["F", "2i", 0.2336, 0.559, 0.5192], ["F", "2i", 0.3437, 0.1038, 0.9061], ["F", "2i", 0.4011, 0.1293, 0.2699], ["F", "2i", 0.4458, 0.2766, 0.6463]], "relaxed_in": "r²SCAN+rVV10", "starting_structure": "a calculated one from the Alexandria database"}, "ground_state": {"method": "r²SCAN+rVV10", "program": "our DFT code", "energy_above_hull_meV_per_atom": 33, "magnetic_order": "none"}, "notes_on_the_results": {"notes": ["The band edges are HSE06's, by our DFT code, 4.9 eV apart. Aligned by the mean electrostatic potential, HSE06's valence-band top lies 0.96 eV below r²SCAN+rVV10's, and its conduction-band bottom 0.39 eV above r²SCAN+rVV10's, whose gap is 3.55 eV with the supercell's settings. These values leave out spin–orbit coupling, which hardly changes the ground state's gap. Unless it is said below, a deep level stays put while those edges move, so its depth changes by that edge's shift.", "The defect's levels aren't settled, since at a charge of −1 the whole cell rearranged. Started from the same rearrangement, the perfect supercell gains nothing that matters in PBEsol, so the rearrangement is the defect's own, and reaches too far for this cell.", "The study goes on without counting those runs of the defect, so none of the numbers below is settled. That leaves no calculated state at a charge of −1, though one there may be stable. It may lie far lower, so any formation energy below may be far too high, and any charge beyond those that were calculated is a guess. As the Fermi level rises through the gap, the defect's charge goes from +1 to 0. (+1/0) lies 3.53 eV above the valence-band top and 1.37 eV below the conduction-band bottom. A missing state could only deepen the donor level.", "At a charge of +1, it has 2 O at 1.76 Å and 4 F at 1.83 to 2.16 Å, where Sb had 4 F at 1.86 to 2.08 Å and 2 O at 1.91 Å. At a charge of 0, with one unpaired electron and 74% of the atoms' spin on one Mo, it has 4 F at 1.82 to 2.18 Å and 2 O at 1.83 to 1.86 Å, where Sb had 4 F at 1.86 to 2.08 Å and 2 O at 1.91 Å.", "Formation energy, not settled: 0.22 eV with the Fermi level in mid-gap (−2.23 eV at the valence-band top and 1.30 eV at the conduction-band bottom), with chemical potentials, counted from the elements at 0 K, of −7.10 eV for Mo and −4.12 eV for Sb, in equilibrium with solid SbF₅ (structure by analogy), solid SbO₂F from our own calculations, solid Sb₇F₂₉ from the Materials Project and solid MoO₂F₂ from Alexandria. By these energies the crystal can't form from F₂ and O₂ at 1000 K and 1 bar (−1.09 eV for F and −1.10 eV for O), so, of the growths that its competing phases allow, the one that needs the least of those gases is taken, whether or not it is the best. Where the energy is below zero, the defect would form until it had moved the Fermi level. These energies put the crystal 33 meV per atom above its competing phases of other formulas, so it is taken as level with them, which narrows the chemical potentials' range or fixes them.", "At a charge of 0 the defect can capture a hole from the valence-band top, which frees 3.53 eV. Its luminescence isn't settled, since its levels aren't, so these numbers are only for information. The atoms then move, by 3.2 amu^½ Å in mass-weighted distance, and give 1.29 eV to phonons, so the emission peaks at 2.24 eV. Of that relaxation, 0.50 eV is the correction for the cell's size, mostly for the ions' polarisation beyond it. The motion and its forces are only those within the cell. By the forces that set off that motion, the phonons' mean energy is 72 meV, and so the Huang–Rhys factor is 18. That makes the band 0.72 eV wide at half its height in the cold, and 0.76 eV at 300 K. The two states' parabolas cross 0.98 eV up, which is the classical barrier to capture without light. Any error in HSE06's gap passes into these energies.", "At a charge of −1 at least one starting structure didn't settle, or rearranged the whole cell, and is left out. Where Mo has a partly filled d or f shell, its levels are less sure, since r²SCAN misplaces such a shell.", "These further numbers aren't settled. A state at a charge of −1 isn't counted, since the whole cell rearranged. If it is counted, then by r²SCAN+rVV10's own states, at +1, 0 and −1, (+1/−1) lies 1.41 eV below the conduction-band bottom.", "The remaining notes are on the crystal's structure and ground state.", "The crystal's relaxation moved far from the starting structure.", "Another structure of this formula, one built by analogy with a form of IOF₃, in space group P2_12_12_1, whose strongest bonds, judged by their lengths, form a three-dimensional network, lies 27 meV per atom below the crystal."], "on_the_method": {"known_error": "Twenty donors' levels were 0.15 eV from measured ones on average, but the seven deeper than 0.1 eV were 0.4 off and the worst 1.4; formation energies were 0.5 eV off for Schottky and Frenkel pairs, nearly all in halides, and a like calculation of neutral oxygen vacancies was 0.8 eV off."}}, "run_times": {"this_property": ["Our DFT code, r²SCAN single point (20 atoms, 40 k-points): 17 s on 4 vCPUs (AMD EPYC).", "Our DFT code, r²SCAN single point (20 atoms, 140 k-points): 16 s on 16 vCPUs (AMD EPYC).", "Our DFT code, r²SCAN single point with band energies, 2 runs (20 atoms, 40 k-points): 8 s (bands at 14 k-points) and 24 s (bands at 128 k-points) on 16 vCPUs (AMD EPYC).", "Our DFT code, HSE06 single point with band energies (20 atoms, 18 k-points, bands at 1 k-point): 51 s on 16 vCPUs (AMD EPYC).", "Our DFT code, r²SCAN single point with band energies (20 atoms, 72 k-points, bands at 4 k-points): 8 s on 16 vCPUs (AMD EPYC).", "Our DFT code, r²SCAN DFPT Γ-point phonons, permittivity and Born charges with their ground state (20 atoms, 40 k-points, further k-points of its own for the field's response): 82 s on 16 vCPUs (Intel Xeon).", "pydefect, finite-size charge corrections, 13 runs: 2 to 3 s each on 4 vCPUs (AMD EPYC), summing to 27 s.", "Its runs, timed or not, include those on the perfect crystal, and any on an element, but not those behind its hull of competing phases."]}}